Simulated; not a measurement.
{"material": "amorphous B₀.₈Ge₀.₂O₁.₆ on Si", "family": "amorphous insulators on silicon, germanium and other cubic channels", "design": {"channel": "Si", "host": "B", "guest": "Ge", "share": 0.2, "nitrogen": 0}, "what": "one periodic stack of amorphous B₀.₈Ge₀.₂O₁.₆ and Si(001), with two interfaces", "formula": "B44Ge11O104Si88", "method": "A stack is periodic, with two abrupt interfaces on Si(001), and has no native oxide, interlayer, hydrogen or fixed charge. The insulator has just enough extra anions to take the electrons of the faces' cut bonds. The insulator was melted and quenched between the faces by the learned potential PET-MAD, with every mass set to 25 u, under restraints that keep the channel whole, its back bonds free of anions, the anions apart and the film unpolarised. Then r²SCAN relaxed it for up to about eight steps at one k-point, with the channel's inner planes held, and lined up the two sides by the potentials at their atoms. The insulator's edges are medians over 6 cells of the glass alone, which PET-MAD quenched and r²SCAN relaxed. They are from PBE0 with 1/ε∞ of exact exchange, in one snapshot of PET-MAD's zero-point and 300 K vibrations. The channel's edges are HSE06's at r²SCAN's lattice, with the valence edge raised as spin–orbit coupling raises r²SCAN's. The code is our DFT code, but for the channel's lattice and spin–orbit shift and the glass's ε∞, which are VASP's.", "check_against_measurements": {"summary": "This method failed its check, against internal photoemission from one group on 12 channels and photoemission from seven groups on silicon. Between channels, a change in the insulator's conduction edge over the channel's valence edge was 0.68 eV off (root mean square), where 0.5 was allowed and predicting no change gives 0.70. A change of insulator was 0.69 eV off for electrons, against 0.64, and 0.87 for holes, against 0.92. Without silica, both were about twice as far off as predicting no change. Against internal photoemission, the conduction edges of insulators other than silica lay 0.5 eV too low on silicon, on average, and 0.5 eV too high on germanium. Barriers for holes were 0.7 eV too high on average, and Al₂O₃'s and HfO₂'s on silicon 0.9 to 2.3 eV too high. Nine of the alloy channels weren't compared, SiGe among them. The channel's gap, which the barrier for electrons subtracts, is unchecked, as are the density, the permittivity and the bonds.", "properties": {}}, "caveats": ["The potential feels no long-range field, and it sets where the ions near the interface end up, and so the interface's dipole. Melting eight pairs again in r²SCAN moved their mean barriers by up to 0.7 eV, and the standard errors leave that out.", "A stack has a gap if r²SCAN gives it over 0.3 eV at its one k-point. The others are averaged in, and the mean is unsound if they are the majority.", "By our own rule, a cell is partly crystallised if its cations' strongest Bragg peak is over half a perfect crystal's. Glassy ones have 0.15 to 0.4 of it, and some lie between.", "The hybrid's gaps of these glasses can miss those of real films by about 2 eV either way. Silica's is 9.9 eV against a measured 8.9 (Afanas'ev and Stesmans, 2000)."], "this_stack": {"electron_barrier_ev": null, "hole_barrier_ev": null, "r2scan_gap_at_one_k_point_ev": 0.026}, "mean_of_all_stacks": {"electron_barrier_ev": null, "hole_barrier_ev": null, "percent_with_a_gap": 40.0}, "partly_crystallised": false, "strongest_bragg_peak_of_the_cations": 0.23, "mean_atom_of_the_channel_faces": {"bonds_to_insulator_anions": 2.125, "bonds_to_insulator_cations": 0.0, "bonds_along_the_face": 0.0, "share_with_under_four_bonds": 0.0}, "largest_force_left_ev_angstrom": 0.233, "quench_ps": 14.4, "structure_from_learned_potential": {"lattice_angstrom": [[10.88, 0.0, 0.0], [0.0, 10.88, 0.0], [0.0, 0.0, 35.538]], "sites_fractional": [["Si", 0.9722, 0.9775, 0.3871], ["Si", 0.2674, 0.274, 0.3825], ["Si", 0.0246, 0.5168, 0.3849], ["Si", 0.2309, 0.7205, 0.3858], ["Si", 0.5183, 0.0298, 0.3808], ["Si", 0.7299, 0.232, 0.3897], ["Si", 0.4767, 0.4723, 0.3817], ["Si", 0.7335, 0.821, 0.4069], ["Si", 0.1255, 0.3787, 0.3435], ["Si", 0.3713, 0.1297, 0.3439], ["Si", 0.1209, 0.8708, 0.3489], ["Si", 0.3715, 0.6196, 0.3449], ["Si", 0.6259, 0.3669, 0.3457], ["Si", 0.8691, 0.1229, 0.3475], ["Si", 0.6307, 0.8742, 0.3479], ["Si", 0.8841, 0.6128, 0.3438], ["Si", 0.9972, 0.2469, 0.3081], ["Si", 0.2455, 0.9968, 0.3083], ["Si", 0.9995, 0.7494, 0.3075], ["Si", 0.2494, 0.5004, 0.305], ["Si", 0.5001, 0.2497, 0.3057], ["Si", 0.7506, 0.9987, 0.3071], ["Si", 0.5015, 0.7493, 0.3087], ["Si", 0.7474, 0.4975, 0.3076], ["Si", 0.125, 0.125, 0.2679], ["Si", 0.375, 0.375, 0.2679], ["Si", 0.125, 0.625, 0.2679], ["Si", 0.375, 0.875, 0.2679], ["Si", 0.625, 0.125, 0.2679], ["Si", 0.875, 0.375, 0.2679], ["Si", 0.625, 0.625, 0.2679], ["Si", 0.875, 0.875, 0.2679], ["Si", 0.0, 0.0, 0.2296], ["Si", 0.25, 0.25, 0.2296], ["Si", 0.0, 0.5, 0.2296], ["Si", 0.25, 0.75, 0.2296], ["Si", 0.5, 0.0, 0.2296], ["Si", 0.75, 0.25, 0.2296], ["Si", 0.5, 0.5, 0.2296], ["Si", 0.75, 0.75, 0.2296], ["Si", 0.125, 0.375, 0.1913], ["Si", 0.375, 0.125, 0.1913], ["Si", 0.125, 0.875, 0.1913], ["Si", 0.375, 0.625, 0.1913], ["Si", 0.625, 0.375, 0.1913], ["Si", 0.875, 0.125, 0.1913], ["Si", 0.625, 0.875, 0.1913], ["Si", 0.875, 0.625, 0.1913], ["Si", 0.0, 0.25, 0.1531], ["Si", 0.25, 0.0, 0.1531], ["Si", 0.0, 0.75, 0.1531], ["Si", 0.25, 0.5, 0.1531], ["Si", 0.5, 0.25, 0.1531], ["Si", 0.75, 0.0, 0.1531], ["Si", 0.5, 0.75, 0.1531], ["Si", 0.75, 0.5, 0.1531], ["Si", 0.125, 0.125, 0.1148], ["Si", 0.375, 0.375, 0.1148], ["Si", 0.125, 0.625, 0.1148], ["Si", 0.375, 0.875, 0.1148], ["Si", 0.625, 0.125, 0.1148], ["Si", 0.875, 0.375, 0.1148], ["Si", 0.625, 0.625, 0.1148], ["Si", 0.875, 0.875, 0.1148], ["Si", 0.0023, 0.9979, 0.0748], ["Si", 0.2548, 0.2418, 0.0774], ["Si", 0.0047, 0.4956, 0.0789], ["Si", 0.2497, 0.7496, 0.0767], ["Si", 0.5131, 0.9889, 0.0771], ["Si", 0.7561, 0.2432, 0.0777], ["Si", 0.5049, 0.4946, 0.0783], ["Si", 0.7519, 0.7541, 0.0752], ["Si", 0.1258, 0.3653, 0.0417], ["Si", 0.3833, 0.1105, 0.0426], ["Si", 0.1256, 0.8714, 0.0357], ["Si", 0.3824, 0.6203, 0.0421], ["Si", 0.628, 0.3669, 0.0416], ["Si", 0.8763, 0.1232, 0.038], ["Si", 0.6395, 0.8797, 0.0323], ["Si", 0.8819, 0.6235, 0.0423], ["Si", 0.9736, 0.2773, 0.0028], ["Si", 0.2867, 0.9694, 0.0031], ["Si", 0.0269, 0.7107, 0.0015], ["Si", 0.2399, 0.5068, 0.0074], ["Si", 0.5171, 0.2233, 0.0061], ["Si", 0.6886, 0.0062, 0.9751], ["Si", 0.4868, 0.7562, 0.0021], ["Si", 0.7674, 0.4854, 0.008], ["B", 0.1901, 0.6689, 0.8754], ["O", 0.4979, 0.4596, 0.8669], ["O", 0.5786, 0.7512, 0.763], ["O", 0.7512, 0.6138, 0.7615], ["B", 0.2126, 0.3847, 0.6448], ["O", 0.4328, 0.8618, 0.6408], ["O", 0.4604, 0.9707, 0.4198], ["O", 0.8692, 0.214, 0.7787], ["B", 0.6435, 0.0796, 0.6234], ["Ge", 0.3312, 0.7966, 0.471], ["O", 0.9147, 0.5758, 0.8369], ["O", 0.2378, 0.9468, 0.7239], ["O", 0.8738, 0.8757, 0.4051], ["O", 0.0528, 0.1711, 0.6772], ["O", 0.4216, 0.301, 0.9806], ["B", 0.7708, 0.1409, 0.7877], ["B", 0.9783, 0.2467, 0.7951], ["B", 0.7194, 0.1423, 0.8552], ["B", 0.3606, 0.1756, 0.5253], ["B", 0.227, 0.4116, 0.7145], ["O", 0.7184, 0.6787, 0.4199], ["B", 0.5803, 0.6532, 0.6008], ["B", 0.0101, 0.2022, 0.8654], ["O", 0.5223, 0.3885, 0.4876], ["O", 0.0337, 0.2611, 0.9607], ["O", 0.5641, 0.4943, 0.9297], ["B", 0.6223, 0.2008, 0.7377], ["O", 0.9497, 0.1151, 0.8866], ["B", 0.3986, 0.3743, 0.489], ["O", 0.9237, 0.49, 0.7531], ["O", 0.3097, 0.4114, 0.743], ["B", 0.2624, 0.5636, 0.4992], ["O", 0.0483, 0.3517, 0.4795], ["O", 0.4094, 0.054, 0.6932], ["O", 0.2812, 0.4139, 0.6144], ["Ge", 0.3542, 0.9974, 0.6499], ["B", 0.4436, 0.1302, 0.5894], ["O", 0.5579, 0.0837, 0.5955], ["Ge", 0.9228, 0.0067, 0.9212], ["B", 0.5449, 0.818, 0.7315], ["O", 0.6131, 0.81, 0.6997], ["O", 0.2118, 0.001, 0.8991], ["O", 0.5138, 0.7148, 0.5736], ["B", 0.9328, 0.6902, 0.8199], ["O", 0.1416, 0.5682, 0.5104], ["B", 0.5761, 0.7389, 0.8409], ["O", 0.6115, 0.1325, 0.9835], ["O", 0.0583, 0.9837, 0.9464], ["O", 0.0513, 0.3326, 0.7784], ["O", 0.3004, 0.7567, 0.4242], ["O", 0.6717, 0.9752, 0.643], ["O", 0.9861, 0.7122, 0.9575], ["O", 0.3131, 0.4635, 0.4815], ["O", 0.4199, 0.1997, 0.5584], ["O", 0.3511, 0.1095, 0.6151], ["B", 0.0269, 0.4202, 0.7509], ["B", 0.3252, 0.9758, 0.8829], ["B", 0.9804, 0.0746, 0.6895], ["O", 0.161, 0.1097, 0.4739], ["O", 0.3519, 0.2695, 0.7914], ["O", 0.0918, 0.3529, 0.6425], ["Ge", 0.1731, 0.0271, 0.7695], ["O", 0.0575, 0.3066, 0.8822], ["B", 0.8715, 0.7847, 0.8764], ["O", 0.8935, 0.3199, 0.6663], ["B", 0.9651, 0.4184, 0.4582], ["O", 0.7656, 0.4732, 0.8734], ["O", 0.2007, 0.9533, 0.6574], ["O", 0.6172, 0.1316, 0.3949], ["B", 0.774, 0.353, 0.8825], ["O", 0.7036, 0.5647, 0.9746], ["O", 0.6734, 0.2575, 0.7078], ["O", 0.1045, 0.4348, 0.7214], ["O", 0.1589, 0.3725, 0.5604], ["O", 0.3376, 0.5024, 0.5564], ["B", 0.238, 0.8554, 0.8302], ["O", 0.1042, 0.6863, 0.9035], ["O", 0.6101, 0.8288, 0.8663], ["B", 0.4062, 0.1902, 0.7657], ["O", 0.3278, 0.9235, 0.8487], ["B", 0.3758, 0.9877, 0.7258], ["O", 0.7527, 0.087, 0.8227], ["O", 0.2692, 0.5718, 0.8773], ["O", 0.2811, 0.4563, 0.9659], ["O", 0.1237, 0.6217, 0.3976], ["O", 0.9267, 0.7942, 0.842], ["O", 0.7297, 0.2682, 0.8582], ["O", 0.8248, 0.0428, 0.9593], ["B", 0.1761, 0.0089, 0.9356], ["O", 0.4583, 0.6957, 0.8403], ["O", 0.5213, 0.6774, 0.964], ["O", 0.5436, 0.5449, 0.4156], ["O", 0.8278, 0.3212, 0.9164], ["O", 0.1965, 0.8889, 0.7966], ["O", 0.4836, 0.848, 0.474], ["O", 0.8694, 0.3833, 0.9952], ["Ge", 0.5883, 0.8404, 0.6517], ["B", 0.6344, 0.5988, 0.4367], ["B", 0.3312, 0.3885, 0.7798], ["O", 0.3568, 0.0755, 0.7601], ["Ge", 0.4973, 0.5607, 0.5513], ["O", 0.8568, 0.0801, 0.6929], ["O", 0.6417, 0.7095, 0.6301], ["O", 0.221, 0.9042, 0.483], ["B", 0.6678, 0.6859, 0.7796], ["O", 0.1958, 0.2033, 0.4159], ["O", 0.6718, 0.0798, 0.8854], ["Ge", 0.9838, 0.3556, 0.9233], ["O", 0.9903, 0.4395, 0.4212], ["O", 0.0153, 0.1897, 0.8278], ["B", 0.0342, 0.6326, 0.9304], ["O", 0.3965, 0.364, 0.9176], ["O", 0.0436, 0.0442, 0.4219], ["O", 0.5054, 0.232, 0.7469], ["O", 0.1419, 0.6156, 1.0], ["O", 0.3291, 0.6722, 0.5008], ["B", 0.8328, 0.5737, 0.866], ["O", 0.4441, 0.8869, 0.7377], ["O", 0.8214, 0.675, 0.8888], ["O", 0.382, 0.8584, 0.9917], ["O", 0.6385, 0.5778, 0.4739], ["O", 0.0094, 0.5095, 0.9331], ["O", 0.9175, 0.4416, 0.5396], ["B", 0.0128, 0.2822, 0.662], ["O", 0.3725, 0.3726, 0.3978], ["B", 0.8306, 0.4517, 0.5114], ["O", 0.5781, 0.5287, 0.5965], ["O", 0.2701, 0.3946, 0.6793], ["O", 0.4301, 0.0018, 0.9022], ["O", 0.8688, 0.4765, 0.475], ["O", 0.7877, 0.2844, 0.4258], ["B", 0.1599, 0.9544, 0.693], ["O", 0.8583, 0.8784, 0.9014], ["B", 0.2311, 0.026, 0.4923], ["O", 0.3341, 0.4879, 0.8035], ["B", 0.5961, 0.5804, 0.9551], ["B", 0.4852, 0.4408, 0.9042], ["O", 0.7029, 0.1859, 0.6327], ["O", 0.3078, 0.0612, 0.5208], ["O", 0.7093, 0.4362, 0.5189], ["B", 0.6132, 0.4737, 0.4956], ["O", 0.6688, 0.6898, 0.819], ["O", 0.6818, 0.121, 0.7619], ["Ge", 0.5816, 0.9515, 0.896], ["Ge", 0.7804, 0.2096, 0.6746], ["B", 0.8747, 0.5971, 0.7648], ["O", 0.2554, 0.0393, 0.964], ["O", 0.1928, 0.7508, 0.8468], ["Ge", 0.389, 0.5515, 0.8442], ["B", 0.1314, 0.1194, 0.4368], ["O", 0.944, 0.6901, 0.7821], ["O", 0.3521, 0.2605, 0.4978], ["Ge", 0.07, 0.4285, 0.523], ["O", 0.6206, 0.9218, 0.9435], ["B", 0.5349, 0.9076, 0.4444], ["B", 0.3658, 0.3719, 0.9546], ["O", 0.6592, 0.9006, 0.4385], ["O", 0.0382, 0.9699, 0.7017], ["B", 0.2605, 0.4296, 0.5766]]}, "structure_after_r2scan": {"lattice_angstrom": [[10.88, 0.0, 0.0], [0.0, 10.88, 0.0], [0.0, 0.0, 35.538]], "sites_fractional": [["Si", 0.9785, 0.9801, 0.3845], ["Si", 0.2678, 0.2769, 0.3803], ["Si", 0.0292, 0.5169, 0.3843], ["Si", 0.2326, 0.7232, 0.3824], ["Si", 0.5217, 0.036, 0.3797], ["Si", 0.7325, 0.2392, 0.3859], ["Si", 0.4754, 0.4752, 0.3789], ["Si", 0.7361, 0.8261, 0.4004], ["Si", 0.1254, 0.3803, 0.3415], ["Si", 0.3716, 0.1311, 0.3429], ["Si", 0.1238, 0.8732, 0.3472], ["Si", 0.3725, 0.6227, 0.3431], ["Si", 0.6239, 0.3698, 0.3442], ["Si", 0.8731, 0.1266, 0.3472], ["Si", 0.629, 0.8819, 0.3445], ["Si", 0.8866, 0.6094, 0.3431], ["Si", 0.9976, 0.2474, 0.3071], ["Si", 0.247, 0.998, 0.3072], ["Si", 0.0, 0.7504, 0.3073], ["Si", 0.2506, 0.5022, 0.3041], ["Si", 0.5005, 0.2507, 0.3049], ["Si", 0.7545, 0.0039, 0.3063], ["Si", 0.5023, 0.7512, 0.3074], ["Si", 0.7465, 0.4979, 0.3069], ["Si", 0.125, 0.125, 0.2679], ["Si", 0.375, 0.375, 0.2679], ["Si", 0.125, 0.625, 0.2679], ["Si", 0.375, 0.875, 0.2679], ["Si", 0.625, 0.125, 0.2679], ["Si", 0.875, 0.375, 0.2679], ["Si", 0.625, 0.625, 0.2679], ["Si", 0.875, 0.875, 0.2679], ["Si", 0.0, 0.0, 0.2296], ["Si", 0.25, 0.25, 0.2296], ["Si", 0.0, 0.5, 0.2296], ["Si", 0.25, 0.75, 0.2296], ["Si", 0.5, 0.0, 0.2296], ["Si", 0.75, 0.25, 0.2296], ["Si", 0.5, 0.5, 0.2296], ["Si", 0.75, 0.75, 0.2296], ["Si", 0.125, 0.375, 0.1913], ["Si", 0.375, 0.125, 0.1913], ["Si", 0.125, 0.875, 0.1913], ["Si", 0.375, 0.625, 0.1913], ["Si", 0.625, 0.375, 0.1913], ["Si", 0.875, 0.125, 0.1913], ["Si", 0.625, 0.875, 0.1913], ["Si", 0.875, 0.625, 0.1913], ["Si", 0.0, 0.25, 0.1531], ["Si", 0.25, 0.0, 0.1531], ["Si", 0.0, 0.75, 0.1531], ["Si", 0.25, 0.5, 0.1531], ["Si", 0.5, 0.25, 0.1531], ["Si", 0.75, 0.0, 0.1531], ["Si", 0.5, 0.75, 0.1531], ["Si", 0.75, 0.5, 0.1531], ["Si", 0.125, 0.125, 0.1148], ["Si", 0.375, 0.375, 0.1148], ["Si", 0.125, 0.625, 0.1148], ["Si", 0.375, 0.875, 0.1148], ["Si", 0.625, 0.125, 0.1148], ["Si", 0.875, 0.375, 0.1148], ["Si", 0.625, 0.625, 0.1148], ["Si", 0.875, 0.875, 0.1148], ["Si", 0.0007, 0.9993, 0.0747], ["Si", 0.2492, 0.2469, 0.0768], ["Si", 0.0007, 0.4989, 0.0774], ["Si", 0.2469, 0.7515, 0.0767], ["Si", 0.5083, 0.993, 0.0768], ["Si", 0.751, 0.2477, 0.0767], ["Si", 0.5012, 0.4983, 0.0779], ["Si", 0.7495, 0.7571, 0.0744], ["Si", 0.1262, 0.3734, 0.0388], ["Si", 0.3738, 0.1123, 0.0424], ["Si", 0.1213, 0.8716, 0.0352], ["Si", 0.3792, 0.6256, 0.0414], ["Si", 0.6207, 0.3706, 0.0401], ["Si", 0.8816, 0.1331, 0.0379], ["Si", 0.6337, 0.8856, 0.0317], ["Si", 0.8743, 0.625, 0.0397], ["Si", 0.9718, 0.288, 0.0001], ["Si", 0.2799, 0.9706, 0.002], ["Si", 0.0224, 0.7131, 0.0], ["Si", 0.2399, 0.5177, 0.0045], ["Si", 0.5026, 0.2285, 0.006], ["Si", 0.6703, 0.0138, 0.9749], ["Si", 0.4818, 0.7631, 0.0018], ["Si", 0.7575, 0.4876, 0.0047], ["B", 0.1554, 0.6961, 0.8699], ["O", 0.4578, 0.4744, 0.8607], ["O", 0.5262, 0.8027, 0.7702], ["O", 0.6985, 0.6675, 0.7573], ["B", 0.1604, 0.3843, 0.648], ["O", 0.3932, 0.879, 0.6465], ["O", 0.4671, 0.975, 0.4186], ["O", 0.7832, 0.2683, 0.7801], ["B", 0.6042, 0.0677, 0.6216], ["Ge", 0.3389, 0.7873, 0.4671], ["O", 0.9013, 0.6235, 0.829], ["O", 0.1856, 0.0007, 0.7264], ["O", 0.8779, 0.8756, 0.3993], ["O", 0.9937, 0.1936, 0.673], ["O", 0.4034, 0.2994, 0.9798], ["B", 0.6863, 0.1916, 0.7878], ["B", 0.8925, 0.2957, 0.7974], ["B", 0.6605, 0.1811, 0.8579], ["B", 0.3801, 0.1694, 0.5223], ["B", 0.1531, 0.4326, 0.716], ["O", 0.7183, 0.6795, 0.4082], ["B", 0.5445, 0.6362, 0.6213], ["B", 0.9627, 0.2204, 0.8636], ["O", 0.5275, 0.4288, 0.4847], ["O", 0.0244, 0.2737, 0.9567], ["O", 0.5609, 0.5467, 0.9152], ["B", 0.5554, 0.2465, 0.7329], ["O", 0.9184, 0.1226, 0.8839], ["B", 0.4194, 0.3717, 0.4914], ["O", 0.8837, 0.5598, 0.7476], ["O", 0.2265, 0.4845, 0.7429], ["B", 0.2702, 0.552, 0.4973], ["O", 0.0453, 0.3532, 0.4809], ["O", 0.3649, 0.0886, 0.6945], ["O", 0.244, 0.3937, 0.62], ["Ge", 0.3137, 0.016, 0.6534], ["B", 0.4088, 0.1267, 0.5897], ["O", 0.5154, 0.0625, 0.5945], ["Ge", 0.9019, 0.0235, 0.9218], ["B", 0.4922, 0.8723, 0.7393], ["O", 0.5658, 0.872, 0.7083], ["O", 0.185, 0.0135, 0.8988], ["O", 0.5037, 0.6879, 0.5879], ["B", 0.8961, 0.7435, 0.8159], ["O", 0.1506, 0.572, 0.5071], ["B", 0.55, 0.7652, 0.8442], ["O", 0.5943, 0.1404, 0.982], ["O", 0.0371, 0.004, 0.9473], ["O", 0.9619, 0.388, 0.7831], ["O", 0.3066, 0.7652, 0.4194], ["O", 0.6428, 0.9645, 0.6401], ["O", 0.9748, 0.7235, 0.9565], ["O", 0.3096, 0.4324, 0.4933], ["O", 0.3945, 0.2023, 0.5591], ["O", 0.3151, 0.1167, 0.6151], ["B", 0.9563, 0.4606, 0.7513], ["B", 0.2971, 0.9914, 0.8817], ["B", 0.9249, 0.1002, 0.6887], ["O", 0.185, 0.103, 0.4697], ["O", 0.2939, 0.3353, 0.7865], ["O", 0.0369, 0.3776, 0.6412], ["Ge", 0.1209, 0.0798, 0.7724], ["O", 0.0276, 0.3159, 0.8793], ["B", 0.846, 0.808, 0.8768], ["O", 0.8318, 0.3381, 0.6593], ["B", 0.9698, 0.4209, 0.4575], ["O", 0.7881, 0.4831, 0.8634], ["O", 0.1588, 0.9755, 0.6601], ["O", 0.6227, 0.1357, 0.3926], ["B", 0.7547, 0.3804, 0.8821], ["O", 0.6933, 0.5483, 0.9677], ["O", 0.6102, 0.2839, 0.7008], ["O", 0.0289, 0.4279, 0.7212], ["O", 0.1414, 0.3722, 0.5613], ["O", 0.3148, 0.5065, 0.5682], ["B", 0.1988, 0.8925, 0.8281], ["O", 0.0705, 0.714, 0.898], ["O", 0.6001, 0.8608, 0.8641], ["B", 0.3489, 0.2527, 0.7625], ["O", 0.2948, 0.954, 0.8456], ["B", 0.3245, 0.0371, 0.7291], ["O", 0.6645, 0.1369, 0.8221], ["O", 0.2296, 0.5947, 0.8707], ["O", 0.2944, 0.4765, 0.9631], ["O", 0.1269, 0.6243, 0.3953], ["O", 0.8873, 0.8378, 0.8415], ["O", 0.675, 0.3049, 0.864], ["O", 0.8038, 0.0597, 0.9594], ["B", 0.1555, 0.0203, 0.936], ["O", 0.4324, 0.7284, 0.8505], ["O", 0.5228, 0.6862, 0.9642], ["O", 0.5427, 0.5477, 0.4129], ["O", 0.8086, 0.3482, 0.9156], ["O", 0.1435, 0.939, 0.7977], ["O", 0.4913, 0.8377, 0.4697], ["O", 0.8638, 0.3896, 0.9917], ["Ge", 0.5461, 0.8536, 0.6601], ["B", 0.6389, 0.6069, 0.4294], ["B", 0.2827, 0.457, 0.7756], ["O", 0.3044, 0.1346, 0.7601], ["Ge", 0.4806, 0.5266, 0.5725], ["O", 0.8014, 0.106, 0.6934], ["O", 0.5865, 0.7026, 0.6515], ["O", 0.2322, 0.8942, 0.4822], ["B", 0.6183, 0.7269, 0.7806], ["O", 0.1918, 0.2058, 0.4125], ["O", 0.6373, 0.107, 0.888], ["Ge", 0.9673, 0.3731, 0.9216], ["O", 0.0037, 0.4366, 0.4207], ["O", 0.9309, 0.2237, 0.8267], ["B", 0.0174, 0.651, 0.9271], ["O", 0.4225, 0.3785, 0.9187], ["O", 0.0496, 0.0402, 0.4206], ["O", 0.4423, 0.2941, 0.7407], ["O", 0.1386, 0.621, 0.994], ["O", 0.3484, 0.6468, 0.4892], ["B", 0.8309, 0.598, 0.8598], ["O", 0.3881, 0.9374, 0.7444], ["O", 0.8069, 0.6895, 0.8854], ["O", 0.3761, 0.8623, 0.989], ["O", 0.6565, 0.597, 0.4668], ["O", 0.0062, 0.5259, 0.9277], ["O", 0.9215, 0.4775, 0.5374], ["B", 0.9529, 0.305, 0.6585], ["O", 0.3713, 0.3764, 0.3955], ["B", 0.837, 0.4802, 0.5091], ["O", 0.5375, 0.5095, 0.6213], ["O", 0.2068, 0.3924, 0.6839], ["O", 0.4027, 0.0083, 0.9014], ["O", 0.8744, 0.4868, 0.4719], ["O", 0.7885, 0.3023, 0.4209], ["B", 0.1113, 0.9905, 0.6949], ["O", 0.8367, 0.8897, 0.9053], ["B", 0.2516, 0.0173, 0.4887], ["O", 0.3259, 0.5548, 0.7961], ["B", 0.5926, 0.594, 0.9496], ["B", 0.4797, 0.468, 0.8984], ["O", 0.6522, 0.1808, 0.6297], ["O", 0.3352, 0.0534, 0.5149], ["O", 0.7143, 0.4717, 0.5168], ["B", 0.6294, 0.4979, 0.4894], ["O", 0.627, 0.7062, 0.819], ["O", 0.6047, 0.1687, 0.7597], ["Ge", 0.5573, 0.9716, 0.8968], ["Ge", 0.7225, 0.2273, 0.6712], ["B", 0.8228, 0.6589, 0.7611], ["O", 0.2413, 0.04, 0.9633], ["O", 0.162, 0.7799, 0.8416], ["Ge", 0.3616, 0.5861, 0.8422], ["B", 0.1403, 0.1153, 0.4343], ["O", 0.8843, 0.757, 0.7783], ["O", 0.4145, 0.2461, 0.4942], ["Ge", 0.0712, 0.4392, 0.5226], ["O", 0.6017, 0.9324, 0.9426], ["B", 0.5416, 0.905, 0.4416], ["B", 0.3739, 0.3847, 0.9537], ["O", 0.6654, 0.8972, 0.4345], ["O", 0.9873, 0.9992, 0.7012], ["B", 0.2343, 0.4236, 0.5827]]}, "definitions": "The barrier for holes is the channel's valence edge less the insulator's, and that for electrons is the insulator's conduction edge less the channel's. By our own rule, the glass's valence edge passes over one filled level for every 20 anions, which in oxides usually puts it 0.2 to 0.7 eV under the highest, and with nitrogen can put it further. Its conduction edge passes over up to as many empty levels that are spread over fewer than ten atoms.", "notes_on_the_results": {"why_null": "Most of this design's stacks have no gap, so charge can cross their interfaces and pin the line-up. The mean barriers are left null, as are those of each stack with no gap."}, "run_times": ["r²SCAN and HSE06 on the channel's crystal in our DFT code (8 atoms): 26 s on 16 vCPUs (Intel Xeon).", "melt, quench and vibrations of the glass with PET-MAD, 6 runs (130 atoms): 2,185 to 4,788 s each on 4 vCPUs (AMD EPYC, Intel Xeon).", "r²SCAN relaxation of the glass in our DFT code, 6 runs (130 atoms): 280 to 979 s each on 16 vCPUs (AMD EPYC, Intel Xeon).", "levels of the glass in our DFT code, once with HSE06 and twice with dielectric-dependent PBE0, 6 runs (130 atoms): 328 to 1,250 s each on 16 vCPUs (AMD EPYC, Intel Xeon).", "melt and quench of the insulator on the channel with PET-MAD, 10 runs (247 atoms): 1,044 to 1,626 s each on 16 vCPUs (AMD EPYC).", "r²SCAN relaxation of the stack in our DFT code, 10 runs (247 atoms): 166 to 711 s each on 16 vCPUs (AMD EPYC, Intel Xeon)."]}